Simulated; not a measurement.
{"fragment": "Rh(MeCp)(chd)", "formula": "RhC12H15", "abbreviations": {"MeCp": "methylcyclopentadienyl, C6H7", "chd": "1,3-cyclohexadiene, C6H8"}, "face": "Rh(100)", "about": "Part of a network of reactions for the thermal atomic layer deposition of Rh on itself. The slab was cut from the crystal at rev-vdW-DF2's lattice (a = 3.811 Å), and is 7.6 Å thick, with its lowest 60% of atoms held. In rev-vdW-DF2 its surface energy is 14% above that of the lowest face that was tried, (111). In rev-vdW-DF2's tests of this slab with Cl, CO and an adatom, a finer k-mesh than the energies' moved an energy of adsorption by up to 0.01 eV (0.6%), a wider cell (where the site was the same) by 0.007 eV (0.4%), and more held layers by 0.02 eV (1.1%), where the percentages are of those energies' mean size.", "method": "Plane-wave PAW DFT. rev-vdW-DF2 made the structures and vibrations, from starts that learned potentials proposed, and r²SCAN+rVV10, optB88-vdW and RPBE are single points on those structures. optB88-vdW is close kin to rev-vdW-DF2, so their agreement shows little, and RPBE has no dispersion, so it binds large fragments too weakly. A star marks what is adsorbed. Each fragment is alone in its cell on a clean face, where a film that grows is crowded and rough. Energies are electronic, with no zero-point energy unless they say so. The slab is Rh125, with its lowest 75 atoms held, in a cell of 1.82 nm² by 27.5 Å, with a dipole correction. Its k-mesh is 2×2 shifted for structures and 3×3 shifted for energies, which are extrapolated from a Gaussian smearing of 0.2 eV. Each energy had a search for lower electronic states. rev-vdW-DF2's also tested for a magnet, and the other methods have spin only where it found one. Free molecules and solids were relaxed in rev-vdW-DF2 too, in cells and meshes of their own, and each method has one cutoff for them and the slab. Atoms count as bonded within 1.22 times the sum of their covalent radii plus 0.1 Å, and hollows of different stacking aren't told apart. Wavenumbers are with the slab held still, so by the reduced mass the stretch of a bond to one of its atoms is too low, by up to about half where that atom is much the lighter.", "search": "The learned potential PET-MAD relaxed 112 starts, which were made by bringing the free molecule down onto the face, so a form that lies behind a barrier isn't among them. It then tried 96 changes to the lowest. Another learned potential relaxed 144 more starts. DFT relaxed 4 of the proposed structures. Its metal stayed off the slab. ", "known_errors": ["Against 9 binding energies of H, O and small molecules on Ru, Rh and Ir, derived from measurements, the mean absolute error was 0.33 eV (29% of the mean size) in rev-vdW-DF2, 0.49 (43%) in r²SCAN+rVV10, 0.33 (29%) in optB88-vdW and 0.29 (25%) in RPBE. In rev-vdW-DF2, all of them were too strong. RPBE's error is mostly that of NH₃ and two alkanes, which it binds too weakly or not at all. In rev-vdW-DF2, 7 differences between them of over 0.2 eV (0.61 on average) were 25% off, and 100% had the right sign. So rev-vdW-DF2 missed our pass mark (0.2 eV and 25%, with differences under 50% off and 85% right in sign). Trends between faces are barely tested. No measured case had a halogen, a precursor or a large ligand, or was on Mo or a compound.", "In all 26 whole reactions that were checked against tabulated enthalpies (of metal halides, carbonyls and RuO₄), all four methods put the way from the gaseous precursor to the film too far uphill, by a mean 1.6 to 1.9 eV a molecule (47% to 57% of the mean size). Their spread doesn't show this error, and how it's shared among the steps is unknown.", "A random 75 early fragments were searched again, about three times as hard and from another seed. In rev-vdW-DF2 that found a state over 0.1 eV lower (3% of a mean formation energy) in 6 of them, by at most 0.8 eV. The larger ones among them had had about 50 to 65 starts on PET-MAD, where later ones have 112."], "first_starts_that_became_something_else_on_PET-MAD": {"Rh(cyclo[CCHCH2CH2CHCH])(MeCp)* + H*": 1}, "adsorption_energy_eV": {"reaction": "Rh(MeCp)(chd)(g) → Rh(MeCp)(chd)*", "rev-vdW-DF2": -1.75, "r²SCAN+rVV10": -2.19, "optB88-vdW": -1.73, "RPBE": 0.17, "range": "2.36 eV, 162% of their mean size (0.46 eV without RPBE)", "signs": "differ, but only by RPBE's"}, "formation_energy_eV": {"reaction": "Rh(solid) + 12 CH4(g) → Rh(MeCp)(chd)* + 16.5 H2(g)", "rev-vdW-DF2": 11.33, "r²SCAN+rVV10": 12.49, "optB88-vdW": 11.36, "RPBE": 14.76, "range": "3.43 eV, 27% of their mean size (1.16 eV without RPBE)", "signs": "agree"}, "desorption": {"about": "Whole, by detailed balance with an ideal gas, assuming that every collision sticks with no barrier, on 15 sites a nm². It may react sooner. The adsorbate's atoms vibrate harmonically on a rigid slab, with imaginary modes and those under 50 cm⁻¹ raised to that, which understates the entropy of what is loosely bound.", "°C": [200, 300, 400], "rev-vdW-DF2_zero_point_change_on_adsorbing_eV": -0.11, "free_energy_of_adsorption_at_10_Pa_eV": {"rev-vdW-DF2": [-0.47, -0.2, 0.07], "r²SCAN+rVV10": [-0.91, -0.64, -0.37], "optB88-vdW": [-0.45, -0.18, 0.09]}, "log10_rate_constant_per_s": {"rev-vdW-DF2": [-1.3, 1.9, 4.2], "r²SCAN+rVV10": [-6.0, -2.0, 0.8], "optB88-vdW": [-1.1, 2.1, 4.3], "range": [4.9, 4.1, 3.5]}, "unbound_at_this_structure_or_too_weakly_bound_for_a_rate_in": ["RPBE"]}, "in_rev-vdW-DF2": {"bonded": "C to 1 Rh (×5)", "bonds_to_the_slab_Å": {"C6–Rh(s)": [2.27], "C7–Rh(s)": [2.4], "C9–Rh(s)": [2.19], "C11–Rh(s)": [2.25], "C13–Rh(s)": [2.17]}, "own_bonds_Å": {"Rh1–C6": 2.46, "C2–C6": 1.51, "Rh1–C7": 2.28, "C6–C7": 1.46, "Rh1–C9": 2.26, "C7–C9": 1.48, "Rh1–C11": 2.28, "C9–C11": 1.48, "Rh1–C13": 2.49, "C6–C13": 1.48, "C11–C13": 1.49, "Rh1–C15": 2.1, "Rh1–C17": 2.1, "C15–C17": 1.44, "Rh1–C19": 2.13, "C17–C19": 1.43, "C19–C21": 1.51, "C21–C24": 1.54, "Rh1–C27": 2.14, "C15–C27": 1.43, "C24–C27": 1.51}, "bader_charge_e": 0.12, "bader_charges_e": {"Rh1": 0.47, "C2": 0.03, "C6": -0.1, "C7": -0.17, "C9": -0.18, "C11": -0.2, "C13": -0.13, "C15": -0.08, "C17": -0.08, "C19": -0.06, "C21": 0.06, "C24": 0.06, "C27": -0.06}, "work_function_eV": {"clean": 5.37, "with_it": 3.94}, "d_band_centre_of_the_bonded_atoms_when_clean_eV": -1.69, "largest_move_of_a_slab_atom_Å": 0.13, "wavenumbers_cm-1": "27 35 47 63 74 77 99 117 133 156 168 203 244 273 291 336 371 375 378 441 502 508 514 561 579 592 650 689 737 776 789 811 817 826 843 850 868 890 898 909 923 954 970 981 987 997 1000 1051 1104 1109 1128 1166 1171 1221 1226 1241 1252 1261 1303 1323 1342 1346 1390 1391 1405 1414 1418 1446 1447 2763 2903 2915 2935 2964 2981 3002 3018 3019 3021 3040 3042 3076 3088 3107", "poses_and_their_eV_above_it_on_the_structures_mesh": [["C to 1 Rh (×5)", 0.0], ["C to 1 Rh (×4)", 0.02]], "structure_Å": "Rh1 0.00 0.00 4.11; C2 0.67 -2.90 2.83; H3 0.15 -3.05 3.78; H4 1.75 -3.01 2.99; H5 0.34 -3.73 2.15; C6 0.35 -1.55 2.23; C7 1.24 -0.40 2.24; H8 2.31 -0.44 2.47; C9 0.47 0.85 2.07; H10 0.82 1.84 2.39; C11 -0.96 0.45 2.09; H12 -1.78 1.11 2.42; C13 -1.04 -1.04 2.10; H14 -1.88 -1.56 2.57; C15 -0.87 -0.20 6.02; H16 -1.70 -0.89 6.17; C17 0.50 -0.64 6.05; H18 0.75 -1.68 6.24; C19 1.45 0.34 5.64; H20 2.47 -0.01 5.43; C21 1.34 1.79 6.06; H22 1.96 2.41 5.39; H23 1.77 1.90 7.07; C24 -0.13 2.26 6.03; H25 -0.25 3.12 5.35; H26 -0.45 2.62 7.02; C27 -1.05 1.15 5.58; H28 -2.07 1.45 5.32; Rh(s) 1.20 -1.53 0.13; Rh(s) 1.19 1.20 0.04; Rh(s) -1.52 1.18 0.04; Rh(s) -1.52 -1.51 0.04"}, "run_times": ["a search for a fragment's poses with the learned potential PET-MAD (153 atoms): 1,445 s on 16 vCPUs (Intel Xeon).", "relaxations with a learned potential, and not DFT (153 atoms): 45 s on one shared H100.", "rev-vdW-DF2 relaxation of a slab, 6 runs (125 to 153 atoms): 209 to 2,570 s each on 16 vCPUs (AMD EPYC, Intel Xeon).", "a run of the DFT code that needed more memory, 3 runs (125 to 153 atoms): 312 to 1,071 s each on 16 vCPUs (AMD EPYC, Intel Xeon).", "rev-vdW-DF2 single point on a slab, with a search for lower electronic states, 3 runs (125 to 153 atoms): 571 to 1,196 s each on 32 vCPUs (AMD EPYC, Intel Xeon).", "r²SCAN+rVV10 single point on a slab, with a search for lower electronic states, 2 runs (125 to 153 atoms): 551 to 1,740 s each on 16 vCPUs (Intel Xeon).", "optB88-vdW single point on a slab, with a search for lower electronic states, 2 runs (125 to 153 atoms): 224 to 430 s each on 16 vCPUs (AMD EPYC, Intel Xeon).", "RPBE single point on a slab, with a search for lower electronic states, 2 runs (125 to 153 atoms): 101 to 637 s each on 16 vCPUs (AMD EPYC, Intel Xeon).", "rev-vdW-DF2 single point on a slab, with a search for lower electronic states (125 atoms): 273 s on 16 vCPUs (Intel Xeon).", "rev-vdW-DF2 force constants of an adsorbate by finite differences in the DFT code, 5 runs (153 atoms): 1,578 to 5,998 s each on 16 vCPUs (AMD EPYC, Intel Xeon)."]}